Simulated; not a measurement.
{"formula": "BaTi4O9", "space_group": "Pmmn", "property": "point defect", "of": {"defect": "F on O's site", "site": ["O", "4e", 0.25, 0.5956, 0.938]}, "method": {"name": "HSE06 supercell at one k-point, with the atoms relaxed from where r²SCAN left them after a search in PBEsol, and corrected for its size, with r²SCAN's changes of energy in a larger supercell of 224 atoms", "program": "VASP 6.6.1, with our DFT code for the band gap and the permittivities, and pydefect 0.10.1 for the correction", "known_error": "Twenty donors' levels were 0.13 eV from measured ones on average, but the eight deeper than 0.1 eV were 0.3 off and the worst 1.2; those tests had no larger supercell and no relaxation in the hybrid."}, "notes": ["Only the nearest neighbours are listed, so longer bonds may be left out. An element's sites are numbered in the order in which the structure lists them.", "In such a compound of Ti, HSE06's gap may be too wide as well as too narrow, and the levels' depths err with it.", "The remaining notes are on the crystal's structure and ground state.", "In a wide-gap oxide of Ti, V, Nb, Ta, Mo or W, the gap in r²SCAN is typically 0 to 15% below the measured edge of absorption, by our tests."], "caution": "Some of these results are doubtful; see the notes after them.", "structure": {"origin_choice": 2, "cell": {"a": 3.786, "b": 14.571, "c": 6.323}, "sites": [["Ba", "2a", 0.25, 0.25, 0.2118], ["Ti", "4e", 0.25, 0.538, 0.695], ["Ti", "4e", 0.25, 0.6284, 0.248], ["O", "2b", 0.25, 0.75, 0.1604], ["O", "4e", 0.25, 0.0104, 0.3485], ["O", "4e", 0.25, 0.0994, 0.7593], ["O", "4e", 0.25, 0.5956, 0.938], ["O", "4e", 0.25, 0.6511, 0.5431]], "relaxed_in": "r²SCAN", "starting_structure": "a calculated one from the Materials Project"}, "values": {"host_band_gap_eV": 4.44, "stable_charges": [1, 0], "further_charges_may_be_stable": true, "transition_levels": [{"charges": "+1/0", "above_valence_band_eV": 3.81, "below_conduction_band_eV": 0.63}], "capture_of_a_carrier": {"charge_before": 0, "captures": "hole", "zero_phonon_line_eV": 3.81, "relaxation_energy_eV": 1.08, "mean_phonon_energy_meV": 85, "huang_rhys_factor": 12.7, "classical_barrier_to_nonradiative_capture_eV": 1.72, "emission_peak_if_radiative_eV": 2.73, "emission_width_at_300_K_eV": 0.74}}, "ground_state": {"method": "r²SCAN", "program": "our DFT code", "energy_above_hull_meV_per_atom": 9, "magnetic_order": "none"}, "notes_on_the_results": {"notes": ["Charges from +1 to −1 were calculated, in a supercell of 112 atoms whose images lie 9.9 Å apart. There, at one mean-value k-point, away from Γ, VASP relaxed 31 defect structures with PBEsol, and then, with r²SCAN, the best at each charge that the defect held. A relaxation stops, often at its first step in the second functional, once it is predicted to gain under 4 meV more in the first or 8 meV in the second, and that gain is counted. One that runs out of steps may have up to 50 meV left. The size correction (after Kumagai and Oba) uses a static permittivity of 37 to 57 by axis. Each of three sites of O had its own search through the charges. The numbers here are for the site O4, on which the defect costs least in r²SCAN, to within 0.05 eV, at a charge of 0. Of the five sites that O has, only three were calculated.", "VASP then relaxed the perfect cell and four of the defect's structures in HSE06, on the same lattice. The perfect cell's atoms moved by up to 0.04 Å, which gained 0.12 eV, and the defect's structures were given the same moves beforehand. The valence-band top is the perfect cell's highest level, moved by r²SCAN's step from its k-point to the true top. The gap of 4.44 eV is HSE06's by our DFT code on r²SCAN's structure, plus the 0.01 eV by which relaxing widened it at the cell's k-point.", "With r²SCAN, VASP also relaxed the states that are stable or nearly so in a larger supercell, of 224 atoms whose images lie 14.7 Å apart, and corrected them likewise. That changed their energies by +0.01 eV at +1 and +0.02 eV at 0. HSE06 wasn't run in that cell, and its energies at those charges are given the same changes.", "As the Fermi level rises through the gap, the defect's charge goes from +1 to 0. (+1/0) lies 3.81 eV above the valence-band top and 0.63 eV below the conduction-band bottom. No negative state was found to be stable in the gap (but no starting structure put a second electron into the first one's distortion).", "Counting from the valence-band top, the study from r²SCAN's energies, in HSE06's gap of 4.43 eV on r²SCAN's structure, has (+1/0) at 3.78 eV. That study's energy at a charge of 0 isn't plain r²SCAN's, whose self-interaction tends to spread a carrier. The trapped electron's energy is taken from its orbital, as calculated in the same structure without that carrier.", "At a charge of +1, it has 2 Ti at 1.93 to 2.20 Å, where O had 2 Ti at 1.74 to 2.03 Å. At a charge of 0, with one unpaired electron and 90% of the atoms' spin on one Ti, it has 2 Ti at 2.01 to 2.11 Å, where O had 2 Ti at 1.74 to 2.03 Å.", "The defect's own relaxation in HSE06 gained 0.01 eV at +1 and 0.03 eV at 0. With self-interaction taken out, the study in r²SCAN traps an electron 0.65 eV from the conduction-band bottom, at a charge of 0. Methods can differ by half an eV or more on such a carrier, even on one structure.", "At a charge of 0 the defect can capture a hole from the valence-band top, which frees 3.81 eV. The atoms then move, by 1.6 amu^½ Å in mass-weighted distance, and give 1.08 eV to phonons, so the emission peaks at 2.73 eV. Of that relaxation, 0.31 eV is the correction for the cell's size, mostly for the ions' polarisation beyond it. The motion and its forces are only those within the cell. By the forces that set off that motion, the phonons' mean energy is 85 meV, and so the Huang–Rhys factor is 13. That makes the band 0.71 eV wide at half its height in the cold, and 0.74 eV at 300 K. The two states' parabolas cross 1.7 eV up, which is the classical barrier to capture without light. Any error in HSE06's gap passes into these energies. Stiff modes rule the phonons' mean energy, so the Huang–Rhys factor is a lower bound. In our one test, HSE06 put the emission of C in GaN 0.6 eV too low.", "At a charge of −1 the extra electrons spread widely from each of the search's usual starting structures that settled in PBEsol, whose conduction band lies too low. A DX centre isn't ruled out.", "The levels on the other sites are only for information, and are from r²SCAN's energies in the first supercell, counted from HSE06's valence-band top. On O1 it costs 0.35 eV more in mid-gap, and has (+1/0) at 3.87 eV. On O2 it costs 0.58 eV more in mid-gap, and has (+1/0) at 4.03 eV.", "These further numbers aren't settled. A state at a charge of −1 isn't counted, since a carrier is held only weakly or loosely, and a distortion that wasn't calculated might trap it. If it is counted, then by HSE06's own states, at +1, 0 and −1, the uncounted state at a charge of −1 misses being stable by 0.45 eV. The energy of so spread an electron depends on the cell. At its one k-point, the perfect crystal's lowest empty level lies 0.10 eV above the conduction-band bottom, and the electron gains up to 0.09 eV by exchange with itself."]}, "run_times": {"this_property": ["Our DFT code, r²SCAN single point (28 atoms, 24 k-points): 21 s on 4 vCPUs (AMD EPYC).", "Our DFT code, HSE06 single point with band energies (28 atoms, 18 k-points, bands at 8 k-points): 3.5 min on 16 vCPUs (AMD EPYC).", "Our DFT code, r²SCAN single point with band energies (28 atoms, 64 k-points, bands at 4 k-points): 36 s on 4 vCPUs (AMD EPYC).", "Our DFT code, r²SCAN DFPT Γ-point phonons, permittivity and Born charges with their ground state (28 atoms, 24 k-points, further k-points of its own for the field's response): 1.8 min on 16 vCPUs (Intel Xeon).", "pydefect, finite-size charge corrections, 51 runs: 2 to 11 s each on 4 vCPUs (AMD EPYC), summing to 3.0 min.", "Its runs, timed or not, include those on the perfect crystal, and the semilocal search for the defect's structures."]}}